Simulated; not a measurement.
{"formula": "C24H18Cl4N2O8", "space_group": "P-1", "property": "effective masses", "method": {"name": "r²SCAN+rVV10 without spin–orbit coupling or phonons, as the bare bands' conductivity masses, averaged over each edge's carriers at 300 K", "program": "The DFT code and BoltzTraP2 26.3.1"}, "notes": ["A carrier's mass is the harmonic mean over directions.", "The distance to the next band is the least at one k-point, among the states within 0.1 eV of the edge.", "A density-of-states mass gives the effective density of states at 300 K, and can lie under the conductivity mass where a band isn't parabolic.", "Values are capped at 50 mₑ. A heavier mass is only rough, and the interpolation's noise can make it far too light.", "Coordinates of k are in the reciprocal axes of the conventional cell."], "caution": "Some of these results are doubtful; see the notes after them.", "structure": {"cell": {"a": 4.975, "b": 9.325, "c": 13.137, "alpha": 96.86, "beta": 100.05, "gamma": 104.4}, "sites": [["C", "2i", 0.0172, 0.388, 0.3719], ["C", "2i", 0.0487, 0.0942, 0.9212], ["C", "2i", 0.0918, 0.5536, 0.2382], ["C", "2i", 0.1154, 0.8715, 0.994], ["C", "2i", 0.1379, 0.0205, 0.4123], ["C", "2i", 0.141, 0.4314, 0.2808], ["C", "2i", 0.1371, 0.1003, 0.5978], ["C", "2i", 0.1508, 0.9684, 0.9198], ["C", "2i", 0.2598, 0.1156, 0.5132], ["C", "2i", 0.3067, 0.3526, 0.235], ["C", "2i", 0.3682, 0.5234, 0.1142], ["C", "2i", 0.4227, 0.3989, 0.1515], ["H", "2i", 0.0365, 0.3793, 0.733], ["H", "2i", 0.1057, 0.7298, 0.645], ["H", "2i", 0.1225, 0.5438, 0.6093], ["H", "2i", 0.1531, 0.1596, 0.7496], ["H", "2i", 0.1548, 0.6843, 0.1248], ["H", "2i", 0.1852, 0.4023, 0.4412], ["H", "2i", 0.3428, 0.2537, 0.2648], ["H", "2i", 0.4505, 0.5724, 0.0518], ["H", "2i", 0.4498, 0.6624, 0.885], ["O", "2i", 0.0796, 0.1867, 0.8586], ["O", "2i", 0.2063, 0.7592, 0.9964], ["O", "2i", 0.2431, 0.0308, 0.3351], ["O", "2i", 0.2454, 0.1888, 0.6877], ["N", "2i", 0.2034, 0.5949, 0.1574], ["Cl", "2i", 0.3458, 0.9341, 0.8267], ["Cl", "2i", 0.428, 0.7472, 0.4769]], "relaxed_in": "r²SCAN+rVV10", "starting_structure": "a measured one from the Crystallography Open Database"}, "values": {"electron_mass_mₑ": "over 50", "electron_masses_by_direction_mₑ": {"at 2° from a": "over 50", "at 15° from [01−1]": "over 50", "at 5° from [111]": "over 50"}, "electron_density_of_states_mass_mₑ": 17, "effective_density_of_conduction_states_at_300_K_per_cm3": 1.7e+21, "conduction_bottom_at": "zone-boundary point k = (0, 0.5, −0.5)", "distance_to_the_next_conduction_band_eV": 0.8, "hole_mass_mₑ": 27, "hole_masses_by_direction_mₑ": {"along a": 9.5, "at 13° from the normal to the ac plane": "over 50", "at 4° from the normal to the ab plane": "over 50"}, "hole_density_of_states_mass_mₑ": 14, "effective_density_of_valence_states_at_300_K_per_cm3": 1.3e+21, "valence_top_at": "near k = (−0.42, 0.44, 0.47)", "distance_to_the_next_valence_band_eV": 0.72}, "ground_state": {"method": "r²SCAN+rVV10", "program": "dft", "energy_above_hull_meV_per_atom": 290, "magnetic_order": "none"}, "notes_on_the_results": {"notes": ["Electrons, whose edge lies at the zone-boundary point k = (0, 0.5, −0.5): 66 mₑ at 2° from a, 570 at 15° from [01−1] and 780 at 5° from [111], with a harmonic mean of 160. Their density-of-states mass, with all bands and valleys, is 16.7 mₑ. At the edge's own wavevector, the next band lies 0.80 eV higher. Among the states within 0.1 eV of the edge, that vertical distance is no smaller.", "Holes, whose edge lies at a point near k = (−0.42, 0.44, 0.47): 9.49 mₑ along a, 230 at 13° from the normal to the ac plane and 630 at 4° from the normal to the ab plane, with a harmonic mean of 27.0. Their density-of-states mass, with all bands and valleys, is 13.6 mₑ. At the edge's own wavevector, the next band lies 0.78 eV lower. Among the states within 0.1 eV of the edge, that vertical distance falls to about 0.72 eV.", "HSE06 puts the valence top at zone-boundary point k = (−0.5, 0.5, 0.5), so the holes' masses may differ from these.", "The gap of these bands, 0.83 eV, is well under HSE06's with spin–orbit coupling, 1.58, so their edges may be other states than the real ones, or have other shapes.", "The remaining notes are on the crystal's structure and ground state.", "In our tests on crystals of molecules, so narrow a gap in r²SCAN+rVV10 was typically 25 to 40% narrower than HSE06's, which may itself be too narrow."], "on_the_method": {"known_error": "We have no test on crystals of molecules or on bands as narrow as its electrons' and holes', whose masses depend strongly on the functional, and whose real carriers often hop as small polarons."}}, "run_times": {"this_property": ["r²SCAN+rVV10 single point with band energies, 5 runs (56 atoms, 48 k-points): from 20 s (bands at 1 k-point) to 2.0 min (bands at 320 k-points) on 16 vCPUs (Intel Xeon), summing to 5.4 min.", "BoltzTraP2, band interpolation and Boltzmann transport (56 atoms, 2 bands, 55 irreducible k-points): 2 s on 4 vCPUs (AMD EPYC).", "Together these used 87 vCPU-minutes."]}}